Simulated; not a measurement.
{"formula": "Ba2Gd(BO3)2Cl", "space_group": "P2_1/m", "property": "surface energy and band edges", "of": {"face": "(1 0 1)", "termination": "Cl, with 2 O at 0.94 Å beneath it as cut"}, "method": {"name": "r²SCAN on a slab", "program": "dft"}, "notes": ["The cut isn't flat, but goes round some atoms.", "The cut breaks 8.2 Ba–Cl (3.28 to 3.38 Å), 5.5 Gd–O (2.43 Å) and 2.7 Ba–O (2.83 Å) bonds per nm², for the two new faces together.", "The slab is bare and stoichiometric. A learned potential (PET-OMat, with Tb for Gd) chose its cut and starting positions, from which r²SCAN relaxed it, with its middle held.", "The remaining notes are on the crystal's structure and ground state.", "The gap in r²SCAN is typically 20 to 30% too narrow, by our tests.", "r²SCAN can choose the wrong magnetic order, or give one to a crystal that really has none."], "caution": "Some of these results are doubtful; see the notes after them.", "structure": {"cell": {"a": 6.478, "b": 5.336, "c": 11.384, "beta": 95.91}, "sites": [["Ba", "2e", 0.0939, 0.25, 0.2084], ["Ba", "2e", 0.3413, 0.25, 0.5735], ["Gd", "2e", 0.3461, 0.25, 0.9114], ["B", "2e", 0.6249, 0.25, 0.2778], ["B", "2e", 0.7894, 0.25, 0.9246], ["O", "2e", 0.4748, 0.25, 0.3545], ["O", "2e", 0.9902, 0.25, 0.9023], ["O", "4f", 0.2893, 0.5292, 0.7584], ["O", "4f", 0.3227, 0.5306, 0.0673], ["Cl", "2e", 0.8497, 0.25, 0.5848]], "relaxed_in": "r²SCAN", "starting_structure": "a calculated one from the Materials Project", "slab": {"atoms": 72, "thickness_A": 16.1, "surface_cell": {"a": 5.34, "b": 13.67, "gamma": 90.0}}}, "values": {"surface_energy_J_per_m2": null, "ionisation_energy_eV": null, "electron_affinity_eV": null}, "ground_state": {"method": "r²SCAN", "program": "dft", "energy_above_hull_meV_per_atom": 0, "magnetic_order": "antiferromagnetic"}, "notes_on_the_results": {"notes": ["More than 3.5 Å below the face, neighbouring atoms move 0.6 Å against each other as the slab relaxes, so it may no longer be a piece of this crystal. So its figures are unreliable, and none is given as a value."], "on_the_method": {"known_error": "None applies, since it gives no value."}}, "run_times": {"this_property": ["The learned potential PET-OMat, first guess at the structure, which DFT may not use (24 atoms): 9 s on 4 vCPUs (AMD EPYC).", "The learned potential PET-OMat, screening and relaxations of candidate slabs, 3 runs (at most 96 atoms): from 2.8 min (1 face) to 15 min (14 faces) on 16 vCPUs, summing to 22 min.", "r²SCAN relaxation in a fixed cell, 8 runs (spin-polarised, cell with vacuum): from 37 s (24 atoms, 9 k-points, 5 steps) to 5.8 min (72 atoms, 6 k-points, 10 steps) on 16 vCPUs, summing to 18 min.", "r²SCAN single point, 13 runs (spin-polarised): from 18 s (24 atoms, 16 k-points, cell with vacuum) to 2.6 min (72 atoms, 8 k-points, cell with vacuum) on 16 vCPUs, summing to 12 min.", "r²SCAN single point (24 atoms, 6 k-points, spin-polarised, cell with vacuum): 75 s on 4 vCPUs (Intel Xeon).", "r²SCAN single point with band energies, 4 runs (spin-polarised, cell with vacuum): from 2.5 min (48 atoms, 16 k-points, bands at 22 k-points) to 5.3 min (72 atoms, 8 k-points, bands at 18 k-points) on 16 vCPUs (Intel Xeon), summing to 16 min.", "r²SCAN single point with band energies, 2 runs (24 atoms, bands at 1 k-point, spin-polarised): 34 s (18 k-points) and 37 s (24 k-points) on 4 vCPUs (Intel Xeon).", "HSE06 single point with band energies (24 atoms, 18 k-points, bands at 3 k-points, spin-polarised): 87 s on 16 vCPUs (Intel Xeon).", "HSE06 single point, 3 runs (spin-polarised, cell with vacuum): from 81 s (24 atoms, 6 k-points) to 3.4 min (48 atoms, 3 k-points) on 16 vCPUs, summing to 6.8 min.", "Together these used 21 vCPU-hours.", "These runs were for 4 cuts of its faces together."]}}